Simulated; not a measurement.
{"formula": "CsBF4", "space_group": "Pnma", "property": "point defect", "of": {"defect": "F vacancy", "site": ["F", "4c", 0.4013, 0.25, 0.8405]}, "method": {"name": "r²SCAN supercell at one k-point, searched from several starting structures in PBEsol, corrected for its size, and set against HSE06's band edges", "program": "VASP 6.6.1, with our DFT code for the band edges and the permittivity, and pydefect 0.10.1 for the correction", "known_error": "Seven anion vacancies' levels were 0.6 eV from measured ones on average; formation energies were 0.5 eV off for Schottky and Frenkel pairs, nearly all in halides, and a like calculation of neutral oxygen vacancies was 0.8 eV off."}, "notes": ["The remaining notes are on the crystal's structure and ground state.", "The gap of a halide in r²SCAN is typically 25 to 35% too narrow, by our tests."], "caution": "Some of these results are doubtful; see the notes after them.", "structure": {"cell": {"a": 9.73, "b": 5.702, "c": 7.653}, "sites": [["Cs", "4c", 0.1967, 0.25, 0.1559], ["B", "4c", 0.0406, 0.25, 0.7047], ["F", "4c", 0.1237, 0.25, 0.556], ["F", "4c", 0.4013, 0.25, 0.8405], ["F", "8d", 0.0693, 0.0494, 0.806]], "relaxed_in": "r²SCAN", "starting_structure": "a measured one from the Crystallography Open Database"}, "values": {"host_band_gap_eV": 10.04, "stable_charges": [1, 0, -1], "transition_levels": [{"charges": "+1/0", "above_valence_band_eV": 6.97, "below_conduction_band_eV": 3.07}, {"charges": "0/-1", "above_valence_band_eV": 8.93, "below_conduction_band_eV": 1.11}], "formation_energy_with_fermi_level_at_valence_band_top_eV": {"+1": -4.97, "0": 2.0, "-1": 10.92}, "formation_energy_with_fermi_level_in_mid_gap_eV": 0.04, "growth_for_these_energies": {"favours_the_defect": "most", "chemical_potentials_from_elements_at_0_K_eV": {"F": -4.62}, "in_equilibrium_with": ["elemental B", "solid CsF from the Materials Project"]}, "opposite_growth": {"chemical_potentials_from_elements_at_0_K_eV": {"F": -1.09}, "in_equilibrium_with": ["F₂ gas at 1000 K and 1 bar"], "adds_to_formation_energy_eV": 3.53}, "unpaired_electrons": {"+1": 0, "0": 1, "-1": 0}, "capture_of_a_carrier": {"charge_before": 0, "captures": "hole", "zero_phonon_line_eV": 6.97, "relaxation_energy_eV": 3.03, "mean_phonon_energy_meV": 86, "huang_rhys_factor": null, "classical_barrier_to_nonradiative_capture_eV": 1.28, "emission_peak_if_radiative_eV": 3.94, "emission_width_at_300_K_eV": 1.25}}, "ground_state": {"method": "r²SCAN", "program": "our DFT code", "energy_above_hull_meV_per_atom": 0, "magnetic_order": "none"}, "notes_on_the_results": {"notes": ["Charges from +1 to −1 were calculated, in a supercell of 48 atoms whose images lie 9.5 Å apart. There, at one mean-value k-point, away from Γ, VASP relaxed eight defect structures with PBEsol, and then, with r²SCAN, the best at each charge that the defect held. A relaxation stops, often at its first step in the second functional, once it is predicted to gain under 4 meV more in the first or 8 meV in the second, and that gain is counted. One that runs out of steps may have up to 50 meV left. The size correction (after Kumagai and Oba) uses a static permittivity of 4.2 to 5.4 by axis. Of three sites it is on the one that is lowest at a charge of +1, by 0.14 and 0.20 eV in PBEsol. Its other charges were started only there, and on another site its levels may differ.", "Aligned by the mean electrostatic potential, HSE06's valence-band top lies 1.15 eV below r²SCAN's, and its conduction-band bottom 0.16 eV above r²SCAN's, whose gap is 8.74 eV with the supercell's settings. Unless it is said below, a deep level stays put while those edges move, so its depth changes by that edge's shift.", "At a charge of +1, one B atom nearby moves 1.5 Å away from the site, and then has 4 F at 1.36 to 1.60 Å. At a charge of 0, with one unpaired electron and 71% of the atoms' spin on one B, its nearest B (at first 1.40 Å away) moves by under 0.05 Å on average. At a charge of −1, its nearest B (at first 1.40 Å away) moves about 0.15 Å inwards.", "At a charge of 0 the defect can capture a hole from the valence-band top, which frees 6.97 eV. The atoms then move, by 12.2 amu^½ Å in mass-weighted distance, and give 3.03 eV to phonons, so the emission peaks at 3.94 eV. Of that relaxation, 0.65 eV is the correction for the cell's size, mostly for the ions' polarisation beyond it. The motion and its forces are only those within the cell. By the forces that set off that motion, the phonons' mean energy is 86 meV, and so the Huang–Rhys factor is 35. That makes the band 1.20 eV wide at half its height in the cold, and 1.25 eV at 300 K. The two states' parabolas cross 1.3 eV up, which is the classical barrier to capture without light. Any error in HSE06's gap passes into these energies. Stiff modes rule the phonons' mean energy, and far softer ones the atoms' motion, so that Huang–Rhys factor can't be trusted. The hole is taken from its band's edge, though by this method it first traps itself in this crystal, by 1.95 eV, which would lower the zero-phonon line by as much. In our tests in GaN, this method's emission peaks were 0.15 to 0.9 eV too low.", "F₂ is taken as no richer than at 1000 K and 1 bar, and all else is at 0 K. With the Fermi level less than 4.97 eV above the valence-band top its energy is below zero, so it would form until it had pushed the Fermi level back.", "Only the nearest neighbours are listed, so longer bonds may be left out. HSE06 often makes so wide a gap too narrow, by a few tenths of an eV or, in the widest, by over 2 eV, so levels may lie further from one edge or both than is given, and one just inside the true gap may be missed. The edges' error also passes into the formation energies of charged states, and of those with a shallow or localised carrier.", "The remaining notes are on the crystal's structure and ground state.", "Learned potentials relaxed some other structures of this formula and put them higher, and DFT didn't calculate them, so one may still be lower."]}, "run_times": {"this_property": ["Our DFT code, r²SCAN single point (24 atoms, 24 k-points): 24 s on 4 vCPUs (Intel Xeon).", "Our DFT code, HSE06 single point (24 atoms, 18 k-points): 45 s on 16 vCPUs (AMD EPYC).", "Our DFT code, r²SCAN single point with band energies (24 atoms, 54 k-points, bands at 4 k-points): 34 s on 4 vCPUs (Intel Xeon).", "Our DFT code, r²SCAN DFPT Γ-point phonons, permittivity and Born charges with their ground state (24 atoms, 24 k-points, further k-points of its own for the field's response): 32 s on 16 vCPUs (AMD EPYC).", "pydefect, finite-size charge corrections, 9 runs: 2 to 3 s each on 4 vCPUs, summing to 20 s.", "Its runs, timed or not, include those on the perfect crystal, and any on an element, but not those behind its hull of competing phases."]}}